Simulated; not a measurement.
{"formula": "Sr2ZnSbP", "space_group": "P2_1/m", "property": "point defect", "of": {"defect": "Mn on Zn's site"}, "method": {"name": "HSE06 supercell at one k-point, with the atoms held where r²SCAN+rVV10 left them after a search in PBEsol, and corrected for its size", "program": "VASP 6.6.1, with our DFT code for the band gap and the permittivities, and pydefect 0.10.1 for the correction", "known_error": "Twelve levels of V to Ni in five semiconductors, none an oxide or halide, lay 0.2 eV too near the valence band on average and up to 0.75."}, "notes": ["Charges from +3 to −1 were calculated, in a supercell of 50 atoms whose images lie 11.1 Å apart. There, at one mean-value k-point, away from Γ, VASP relaxed 30 defect structures with PBEsol, and then, with r²SCAN+rVV10, the best at each charge that the defect held. A relaxation stops, often at its first step in the second functional, once it is predicted to gain under 4 meV more in the first or 8 meV in the second, and that gain is counted. One that runs out of steps may have up to 50 meV left. The size correction (after Kumagai and Oba) uses a static permittivity of 12.8 to 18.1 by axis.", "Where Mn has a partly filled d or f shell, its levels are less sure, since its structures and spins come from semilocal functionals, and a hybrid too can misplace such a shell.", "Only the nearest neighbours are listed, so longer bonds may be left out.", "The remaining notes are on the crystal's structure and ground state.", "Without spin–orbit coupling, a narrow gap in r²SCAN+rVV10 of a compound of Sb, Te, Hg or Tl can be too wide as well as too narrow."], "values": {"host_band_gap_eV": 0.99, "stable_charges": [0], "transition_levels": []}, "structure": {"cell": {"a": 7.528, "b": 4.423, "c": 9.309, "beta": 106.76}, "sites": [["Sr", "2e", 0.1894, 0.25, 0.3951], ["Sr", "2e", 0.2263, 0.25, 0.9698], ["Zn", "2e", 0.5143, 0.25, 0.7379], ["Sb", "2e", 0.6901, 0.25, 0.3018], ["P", "2e", 0.8259, 0.25, 0.8234]], "relaxed_in": "r²SCAN+rVV10", "starting_structure": "a calculated one from the Alexandria database"}, "ground_state": {"method": "r²SCAN+rVV10", "program": "our DFT code", "energy_above_hull_meV_per_atom": 9, "magnetic_order": "none"}, "notes_on_the_results": {"notes": ["VASP then ran HSE06 on four of the defect's structures and on the perfect cell, with the atoms held. Those are the states that were stable in r²SCAN or might become so, with any other spin that lay lowest in PBEsol but that neither of the two could hold, and the hybrid hasn't tested any other charge. The valence-band top is the perfect cell's highest level, moved by r²SCAN's step from its k-point to the true top, and the gap of 1.0 eV is HSE06's by our DFT code. These values leave out spin–orbit coupling, which narrows the ground state's gap by 0.03 eV.", "The defect is neutral at every Fermi level, with no level found in the gap. No positive state was found to be stable in the gap (though the crossing (+1/0) lies only 0.33 eV inside the valence band). No negative state was found to be stable in the gap.", "Counting from the valence-band top, the study from r²SCAN+rVV10's energies, in the same gap, has (0/−1) at 0.96 eV.", "At a charge of 0, with five unpaired electrons and 97% of the atoms' spin on one Mn, it has 1 P at 2.28 Å and 2 Sb at 2.71 Å, where Zn had 1 P at 2.25 Å and 2 Sb at 2.66 Å.", "In HSE06 some of the charge is in a band at a charge of +3 and −1, so those are left out."]}, "run_times": {"this_property": ["Our DFT code, r²SCAN single point, 2 runs (10 atoms): 16 s (36 k-points) and 20 s (140 k-points) on 4 vCPUs (AMD EPYC).", "Our DFT code, r²SCAN single point with band energies (10 atoms, 72 k-points, bands at 134 k-points): 14 s on 16 vCPUs (AMD EPYC).", "Our DFT code, r²SCAN single point with band energies, 2 runs (10 atoms, 72 k-points): 12 s (bands at 16 k-points) and 14 s (bands at 15 k-points) on 4 vCPUs (AMD EPYC).", "Our DFT code, HSE06 single point with band energies (10 atoms, 48 k-points, bands at 1 k-point): 1.7 min on 16 vCPUs (Intel Xeon).", "Our DFT code, r²SCAN single point with band energies (10 atoms, 72 k-points, bands at 4 k-points): 16 s on 4 vCPUs (Intel Xeon).", "Our DFT code, r²SCAN DFPT Γ-point phonons, permittivity and Born charges with their ground state (10 atoms, 72 k-points, 216-point k-mesh for the density and further k-points of its own for the field's response): 2.6 min on 16 vCPUs (Intel Xeon).", "pydefect, finite-size charge corrections, 34 runs: 1 to 3 s each on 4 vCPUs, summing to 73 s.", "Its runs, timed or not, include those on the perfect crystal, and the semilocal search for the defect's structures."]}}